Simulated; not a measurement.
{"formula": "Au2O2(SO4)", "space_group": "Pc", "property": "spin–orbit splittings at the band edges", "method": {"name": "r²SCAN with spin–orbit coupling", "program": "dft", "known_error": "In our tests on 11 semiconductors with no atom heavier than tellurium, r²SCAN's split-off energies were typically 5% under the measured ones (in Carrier and Wei, arXiv:cond-mat/0403409), while its gaps are usually too narrow, and its spin splittings have had only one test against measurement (Sakano et al., arXiv:1205.3005)."}, "notes": ["The bands, and so the gap, were made self-consistent with spin–orbit coupling, with no atom moved.", "Coordinates of k are in the reciprocal axes of the conventional cell.", "The remaining notes are on the crystal's structure and ground state.", "In our tests on compounds of Rh, Ir, Pd, Pt or Au with oxygen or a halogen, the gap in r²SCAN was typically 30 to 50% narrower than HSE06's, which may itself be too wide."], "structure": {"cell": {"a": 7.077, "b": 4.566, "c": 7.755, "beta": 104.54}, "sites": [["Au", "2a", 0, 0.1691, 0], ["Au", "2a", 0.3582, 0.3209, 0.6098], ["S", "2a", 0.6826, 0.175, 0.1979], ["O", "2a", 0.1176, 0.5056, 0.1365], ["O", "2a", 0.2415, 0.0123, 0.9632], ["O", "2a", 0.5167, 0.3253, 0.2444], ["O", "2a", 0.6334, 0.1351, 0.6498], ["O", "2a", 0.7341, 0.3239, 0.0454], ["O", "2a", 0.8536, 0.1838, 0.3543]], "relaxed_in": "r²SCAN", "starting_structure": "a calculated one from the Alexandria database"}, "values": {"r²SCAN_gap_without_the_coupling_eV": 1.32, "r²SCAN_gap_with_the_coupling_eV": 1.3, "valence_top_at": "zone-boundary point k = (0.5, 0, 0)", "conduction_bottom_at": "near k = (0.17, 0, −0.25)", "valence_spin_splitting_meV": 0, "valence_spin_splitting_coefficient_α_eV_Å": "under 0.05", "conduction_spin_splitting_meV": 6}, "ground_state": {"method": "r²SCAN", "program": "dft", "energy_above_hull_meV_per_atom": 80, "magnetic_order": "none"}, "notes_on_the_results": {"notes": ["Without the coupling, neither edge is a threefold level that lies clear of the other bands, so no split-off energy is given.", "Spins at the valence edge: the band's two branches lie within 1 meV of each other. Near the zone-boundary point k = (0.5, 0, 0) they have no splitting that is linear in k, or one with a coefficient under 0.05 eV Å. The fit gives about 0.040, which is too small to be resolved here.", "Spins at the conduction edge: the band's two branches lie 5.8 meV apart. The edge is a valley away from the k-points at which time reversal makes them meet, so it has no linear coefficient. Of such points the band comes nearest to the edge at Γ, 13 meV higher, near which its branches part by 2αk, with α of 0.11 eV Å along [0 1 0], under 0.05 roughly along [0 0 1], and next to nothing at right angles to both."]}, "run_times": {"this_property": ["r²SCAN+SOC single point with band energies (18 atoms, 36 k-points, with a search for the band edges over many further k-points): 53 s on 16 vCPUs (AMD EPYC)."]}}